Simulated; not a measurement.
{"formula": "Hf2Pd2AlSb", "space_group": "I-42d", "property": "point defect", "of": {"defect": "interstitial H"}, "method": {"name": "HSE06 supercell at one k-point, with the atoms held where r²SCAN left them after a search in PBEsol, and corrected for its size", "program": "VASP 6.6.1, with our DFT code for the band gap and the permittivities, our DFT code for the step to the valence-band top, and pydefect 0.10.1 for the correction", "known_error": "Hydrogen's levels were 0.09 eV from measured ones on average in eight semiconductors. Any check of this hybrid's levels against measurement, here or in the notes, used r²SCAN's step from the supercell's highest filled level to the valence-band top. None was repeated with the hybrid's own step, which is used here. That step is calculated in our DFT code, and is taken to be the same in VASP."}, "notes": ["Charges from +1 to −1 were calculated, in a supercell of 60 atoms whose images lie 11.7 Å apart. There, at one mean-value k-point, away from Γ, VASP relaxed eleven defect structures with PBEsol, and then, with r²SCAN, the best at each charge that the defect held. A relaxation stops, often at its first step in the second functional, once it is predicted to gain under 4 meV more in the first or 8 meV in the second, and that gain is counted. One that runs out of steps may have up to 50 meV left. The size correction (after Kumagai and Oba) uses a static permittivity of 22 to 23 by axis.", "Only its likeliest places were calculated, so a lower one may have been missed. Only the nearest neighbours are listed, so longer bonds may be left out.", "The remaining notes are on the crystal's structure and ground state.", "In an intermetallic compound, boride, carbide or silicide of a transition metal, the gap in r²SCAN can be too wide as well as too narrow."], "caution": "Some of these results are doubtful; see the notes after them.", "structure": {"cell": {"a": 6.245, "c": 12.492}, "sites": [["Hf", "8c", 0, 0, 0.2449], ["Pd", "8d", 0.2425, 0.25, 0.125], ["Al", "4a", 0, 0, 0], ["Sb", "4b", 0, 0, 0.5]], "relaxed_in": "r²SCAN", "starting_structure": "a calculated one from the Open Quantum Materials Database"}, "values": {"host_band_gap_eV": 0.69, "stable_charges": [1, -1], "further_charges_may_be_stable": true, "transition_levels": [{"charges": "+1/-1", "above_valence_band_eV": 0.61, "below_conduction_band_eV": 0.08}]}, "ground_state": {"method": "r²SCAN", "program": "our DFT code", "energy_above_hull_meV_per_atom": 0, "magnetic_order": "none"}, "notes_on_the_results": {"notes": ["VASP then ran HSE06 on two of the defect's structures and on the perfect cell, with the atoms held. Those are the states that were stable in r²SCAN or might become so, and the hybrid hasn't tested any other charge. The valence-band top is the perfect cell's highest level, moved by HSE06's own step from its k-point to the true top, and the gap of 0.7 eV is HSE06's by our DFT code. These values leave out spin–orbit coupling, which narrows the ground state's gap by 0.02 eV. The step from the perfect cell's highest filled level to the valence-band top is 0.21 eV, by two HSE06 runs in our DFT code on r²SCAN's structures: the perfect supercell at its one k-point, and the crystal's own cell on a k-mesh. Having only one k-point shifts that level, usually downwards through the exact exchange, and counting the step from it cancels that error.", "As the Fermi level rises through the gap, the defect's charge goes from +1 to −1. (+1/−1) lies 0.61 eV above the valence-band top and 0.08 eV below the conduction-band bottom. It takes more than one electron at once, but there the charge 0 lies 0.06 eV higher by a hydrogen-like estimate, so near that a negative U isn't shown.", "Counting from the valence-band top, the study from r²SCAN's energies, in the same gap, has (+1/−1) at 0.66 eV.", "At a charge of +1, it has 1 Pd at 1.72 Å and 1 Al at 1.95 Å. At a charge of −1, it has 2 Hf at 2.19 Å and 2 Al at 2.48 Å.", "The level (+1/−1) lies so near the conduction-band bottom that the charge −1 may not be stable."]}, "run_times": {"this_property": ["Our DFT code, r²SCAN single point (12 atoms, 36 k-points): 18 s on 4 vCPUs (Intel Xeon).", "Our DFT code, HSE06 single point with band energies (12 atoms, 75 k-points, bands at 5 k-points): 4.8 min on 16 vCPUs (Intel Xeon).", "Our DFT code, r²SCAN single point with band energies (12 atoms, 75 k-points, bands at 4 k-points): 27 s on 4 vCPUs (Intel Xeon).", "Our DFT code, r²SCAN DFPT Γ-point phonons, permittivity and Born charges with their ground state (12 atoms, 147 k-points, further k-points of its own for the field's response): 4.9 min on 16 vCPUs (Intel Xeon).", "pydefect, finite-size charge corrections, 13 runs: 2 s each on 4 vCPUs (Intel Xeon), summing to 26 s.", "Our DFT code, HSE06 single point of the perfect supercell for the step to the valence-band top (60 atoms, 1 k-point): 23 s on 16 vCPUs (Intel Xeon).", "Our DFT code, HSE06 single point with band edges for the step to the valence-band top (12 atoms, 100 k-points): 33 s on 16 vCPUs (Intel Xeon).", "Its runs, timed or not, include those on the perfect crystal, and the semilocal search for the defect's structures."]}}